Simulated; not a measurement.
{"formula": "CuNb2Se4S2", "space_group": "C2/m", "property": "magnetic moments under pressure", "method": {"name": "r²SCAN+rVV10, from cells of slightly less and more volume with the shape and atoms relaxed, at 0 K", "program": "dft", "known_error": "In our tests of r²SCAN on three strongly magnetic metals, the net moment's fall with pressure was within 12% of the measured one in two of them, but three times too small in YFe₂, and in 29 crystals whose d ln m/d ln V was 1 or more, another meta-GGA found no magnetic order in half, and typically differed by a factor of two in the rest."}, "caution": "The crystal's structure or ground state is in some doubt; see the notes after the results.", "structure": {"cell": {"a": 12.421, "b": 3.338, "c": 10.136, "beta": 115.99}, "sites": [["Cu", "2a", 0, 0, 0], ["Nb", "4i", 0.325, 0, 0.7182], ["Se", "4i", 0.0003, 0, 0.2375], ["Se", "4i", 0.3413, 0, 0.456], ["S", "4i", 0.2021, 0, 0.1194]], "relaxed_in": "r²SCAN+rVV10", "starting_structure": "a calculated one from the Open Quantum Materials Database"}, "values": {"log_moment_slope_with_log_volume": null, "hydrostatic_bulk_modulus_GPa": null}, "ground_state": {"method": "r²SCAN+rVV10", "program": "dft", "energy_above_hull_meV_per_atom": 72, "magnetic_order": "ferromagnetic", "kind_of_order_is_decided_in_this_method": false}, "notes_on_the_results": {"notes": ["Under pressure the cell's shape doesn't follow smoothly, so the numbers that follow may be far off, and don't count as results. With 2% less and more volume (steps of 0.02 in ln V), and the shape and atoms relaxed, in the same magnetic order, the pressure changes by +0.73 and −0.58 GPa, which is a bulk modulus of 32.8 GPa. Each 1% of volume changes a by 0.75%, b by 0.13% and c by 0.30%, and the angles too. The moments are too weak for a slope, at 0.046 μB per atom. From the squeezed cell to the stretched one, the integral of the spin density's size is 0.032, 0.046 and 0.053 μB per atom.", "The remaining notes are on the crystal's structure and ground state.", "The magnetic order is undecided, since the lowest states are too close to rank with confidence. DFT often gives a metal weak moments that the real one lacks, so this one's may not be real."]}, "run_times": {"this_property": ["r²SCAN+rVV10 relaxation in a fixed cell, 10 runs (9 atoms, 480 k-points, spin-polarised): from 33 s (4 steps) to 3.0 min (6 steps) on 16 vCPUs, summing to 18 min."]}}